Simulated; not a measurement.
{"formula": "TaNi7As2", "space_group": "I4/mmm", "property": "magnetic ground state among collinear orders", "method": {"name": "r²SCAN", "program": "dft", "known_error": "On metals of V to Ni other than oxides and halides in our tests, it told rightly whether a magnet has a net moment or is an antiferromagnet in 82 of 96, made strong magnets' net moments 14% too large on average, and gave moments to 13 of 22 that have no magnetic order. Its competing phases and elements may have used any of our builds. Put on one zero, their energies agreed within 0.13 meV per atom in nine of ten, but about one magnetic run in fifty ended in another state."}, "notes": ["The moments are spins alone, and a site's is that within a sphere whose radius is about 0.4 of its atom's shortest bond.", "A label such as Ni1 counts that element's sites, in the structure's order.", "The values with spin–orbit coupling rest on a further run, with no atom moved and the spins started along c. All the others leave it out.", "The polarisation is averaged over about 0.1 eV.", "Moments that are too large can reverse the polarisation's sign, as they do in iron.", "In our tests r²SCAN made most magnetic metals' net moments too large, a few by over half. A weak moment can be several times too large, and even a large one may not be real."], "caution": "Some of these results are doubtful; see the notes after them.", "structure": {"cell": {"a": 3.669, "c": 19.024}, "sites": [["Ta", "2a", 0, 0, 0], ["Ni", "2b", 0, 0, 0.5], ["Ni", "4d", 0, 0.5, 0.25], ["Ni", "8g", 0, 0.5, 0.094], ["As", "4e", 0, 0, 0.3263]], "relaxed_in": "r²SCAN", "starting_structure": "a calculated one from the Alexandria database"}, "values": {"magnetic_order": "ferromagnetic", "kind_of_order_is_decided_in_this_method": false, "net_moment_μB_per_formula_unit": 0.83, "magnetisation_T": 0.076, "site_moments_μB": {"Ni1": -0.03, "Ni2": 0.31, "Ni3": 0.05}, "spin_polarisation_at_fermi_level_percent": 24, "with_spin_orbit": {"sizes_of_spin_moments_μB": {"Ni": {"from": 0.03, "to": 0.27}}, "net_spin_moment_μB_per_formula_unit": 0.75}, "without_it_on_the_same_k_points": {"sizes_of_spin_moments_μB": {"Ni": {"from": 0.03, "to": 0.27}}, "net_spin_moment_μB_per_formula_unit": 0.76}, "list_of_orders": [{"order": "parallel spins", "energy_meV_per_magnetic_atom": 0}, {"order": "spins opposed in all of the Ni2–Ni2 pairs at 9.51 Å", "energy_meV_per_magnetic_atom": 0.6}, {"order": "no moments", "energy_meV_per_magnetic_atom": 9.3}]}, "ground_state": {"method": "r²SCAN", "program": "dft", "energy_above_hull_meV_per_atom": 50}, "notes_on_the_results": {"notes": ["By their coarse meshes of k-points, the list's energies can be several meV off.", "The magnetic order is undecided, since the lowest states are too close to rank with confidence. One of them has opposed spins and no net moment, and the values are for another. DFT often gives a metal weak moments that the real one lacks, so this one's may not be real.", "This is the lowest state found from 11 collinear starts. The list's distances and energies, per magnetic atom, are from rougher runs with fewer k-points, on the structure relaxed from parallel spins. With the full k-points, and relaxed only where that promised a gain, the best other state lies 1.7 meV per magnetic atom higher. The atoms that count as magnetic here are 2/7 of the Ni."]}}